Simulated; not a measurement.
{"formula": "TaNiB", "space_group": "Cmcm", "property": "plasma frequency and Fermi velocity", "method": {"name": "r²SCAN", "program": "The DFT code and BoltzTraP2 26.3.1", "known_error": "In our tests on 28 metals, its plasma frequencies missed the measured ones by 13% in the median and were mostly too high, most of all in the magnets Fe and FeSn, at 1.7 and 2.6 times the measured."}, "notes": ["BoltzTraP2 interpolated the bands from 1243 irreducible k-points. The sums over the Fermi surface are at 300 K, without spin–orbit coupling. The plasma frequency is Drude's, unscreened. All electrons are taken to have one mean free path λ, which isn't calculated. Correlations that make electrons heavier are left out.", "The remaining notes are on the crystal's structure and ground state.", "A real form can lie above another if it is made at high pressure or temperature. DFT can also misrank two forms, as r²SCAN puts rutile above anatase, and hcp Co above bcc."], "caution": "The crystal's structure or ground state is in some doubt; see the notes after the results.", "structure": {"cell": {"a": 3.266, "b": 13.212, "c": 3.053}, "sites": [["Ta", "4c", 0, 0.0989, 0.25], ["Ni", "4c", 0, 0.2958, 0.25], ["B", "4c", 0, 0.4646, 0.25]], "relaxed_in": "r²SCAN", "starting_structure": "a calculated one from the Materials Project"}, "values": {"plasma_frequency_eV": 3.59, "rms_fermi_velocity_1e5_m_per_s": 4.05, "resistivity_times_mean_free_path_1e-16_ohm_m2": 16.7, "lowest_plasma_frequency_eV": 2.09, "highest_plasma_frequency_eV": 4.32, "resistivity_times_mean_free_path_along_best_axis_1e-16_ohm_m2": 11.2, "resistivity_times_mean_free_path_along_worst_axis_1e-16_ohm_m2": 43.1}, "ground_state": {"method": "r²SCAN", "program": "dft", "energy_above_hull_meV_per_atom": 31, "magnetic_order": "none"}, "notes_on_the_results": {"notes": ["The plasma frequency is 4.32 eV along a, 3.95 along c and 2.09 along b, with a root mean square of 3.59.", "The resistivity times λ is 11.2 × 10⁻¹⁶ Ω m² along a, 14.9 along c and 43.1 along b, with a harmonic mean of 16.7.", "The remaining notes are on the crystal's structure and ground state.", "The crystal lies 31 meV per atom above another structure of this formula, one from our own calculations in space group Pnma."]}, "run_times": {"this_property": ["r²SCAN single point with band energies, 3 runs (6 atoms, 630 k-points): from 11 s (bands at 202 k-points) to 18 s (bands at 320 k-points) on 4 vCPUs (AMD EPYC), summing to 43 s.", "r²SCAN single point with band energies, 2 runs (6 atoms, 630 k-points): 8 s (bands at 507 k-points) and 12 s (bands at 1,243 k-points) on 16 vCPUs (AMD EPYC).", "BoltzTraP2, band interpolation and Boltzmann transport, 3 runs (6 atoms, 4 bands): from 5 s (202 irreducible k-points) to 15 s (1,243 irreducible k-points) on 4 vCPUs, summing to 27 s.", "Together these used 10 vCPU-minutes."]}}